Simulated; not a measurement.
{"material": "amorphous Hf₇₇Al₂₃ oxynitride with 8% N", "family": "amorphous high-κ oxides", "design": {"base": "Hf", "second": "Al", "second_percent": 23, "third": null, "third_percent": 0, "fourth": null, "fourth_percent": 0, "nitrogen": 8}, "nominal_atomic_percent": {"Al": 8.18, "Hf": 27.38, "N": 5.16, "O": 59.29}, "method": "One cell of this glass, which learned potentials quenched from the melt and DFT then relaxed. One cell's values scatter about the glass's. Springs kept the hot anions from pairing. So fast a quench leaves more disorder than a real glass has, and the composition may really crystallise or unmix. VASP then calculated the cells in r²SCAN+rVV10 at one k-point, without spin. A cell counts as relaxed if no force is over 0.15 eV/Å. A learned potential proposes how the ions follow a strain or a field, and directions in which it slides are pinned. That can leave one cell's modulus a fifth too high. The moduli are Voigt's averages, an upper bound. Neighbours are counted within 1.32 times the cation's usual distance to its three nearest anions, and their means are over the cations. The mean bond length averages each kind of bond's median. The formation energy is from the elements' crystals and molecules, whose runs had their own cutoff and k-meshes, with no correction. The electrons' responses are plain r²SCAN's. The spectrum is of independent electrons on a finer mesh, with the empty bands raised by HSE06's shift. Tauc's line is fitted where α is 30,000 to 200,000 per cm, and no gap is given where it ends well below the cells' lowest transitions. The index is at 633 nm, from ε∞ in a finite field, with that spectrum's dispersion.", "check_against_measurements": {"summary": "Against measurements on dense films and bulk glasses of oxides and oxynitrides, this method's mean error, and its root-mean-square error in a change, were: density 1% low and 5% (45 cases); Young's modulus 18% low and 21% (29 cases); index 1% high and 3% (34 cases); dielectric constant κ 3% low and 37% (76 cases); Tauc gap 13% low and 23% (31 cases, and 1 with no value). Over amorphous materials of all sorts, they were 1% high and 2% for 50 bond lengths, and 1% high and 13% for 53 coordination numbers. No formation energy or thermal conductivity was compared.", "properties": {"density": {"bar": "met", "least_change_taken_as_resolved": "12%"}, "Young's modulus": {"bar": "missed, with an error in a change of 21% (23% among films), against a bar of 11% and 64% for predicting no change", "least_change_taken_as_resolved": "26%"}, "refractive index": {"bar": "missed, with an error in a change of 4.1% among films, against a bar of 3.5% and 19% for predicting no change", "least_change_taken_as_resolved": "7%"}, "dielectric constant κ": {"bar": "missed, with an error in a change of 37% (45% among films), against a bar of 15% and 90% for predicting no change", "least_change_taken_as_resolved": "57%"}, "Tauc gap": {"bar": "missed, with an error in a change of 23%, against a bar of 9% and 39% for predicting no change", "least_change_taken_as_resolved": "26%"}, "mean bond length": {"bar": "missed, with an error in a change of 2.7% among films, against a bar of 2% and 22% for predicting no change", "least_change_taken_as_resolved": "4%"}, "mean coordination number": {"bar": "missed, with an error in a change of 13% (15% among films), against a bar of 10% and 69% for predicting no change", "least_change_taken_as_resolved": "17%"}}}, "atoms_in_the_cell": {"Al": 7, "Hf": 27, "N": 5, "O": 57}, "density_g_per_cm3": 8.437, "youngs_modulus_gpa": 157.444, "mean_coordination": 5.853, "mean_bond_length_angstrom": 2.068, "formation_energy_ev_per_atom": -3.432, "static_dielectric_constant": 16.723, "refractive_index": 2.068, "tauc_gap_ev": 5.018, "bulk_modulus_gpa": 146.016, "shear_modulus_gpa": 59.625, "electronic_dielectric_constant": 4.141, "hse06_gap_between_levels_at_gamma_ev": 4.175, "failures": [], "structure_from_the_learned_potential": {"cubic_cell_side_angstrom": 10.578, "positions_angstrom": {"Al": [[2.068, 8.648, 5.217], [6.918, 7.761, 6.105], [5.982, 4.524, 6.667], [6.714, 6.576, 8.96], [2.506, 5.185, 1.935], [0.007, 0.912, 3.039], [4.412, 10.047, 7.095]], "Hf": [[5.832, 0.094, 3.041], [0.515, 3.494, 9.99], [7.577, 9.567, 8.197], [10.415, 0.284, 9.75], [1.705, 6.066, 7.578], [4.968, 0.798, 9.762], [4.243, 7.537, 2.249], [3.074, 0.534, 4.305], [10.078, 6.939, 10.074], [7.487, 4.724, 0.523], [6.684, 5.823, 3.451], [1.028, 8.351, 2.108], [0.602, 3.34, 5.177], [7.422, 8.792, 0.989], [8.365, 2.012, 7.591], [9.173, 8.706, 4.262], [10.469, 8.793, 7.388], [8.321, 2.535, 4.214], [7.76, 1.391, 1.045], [8.936, 5.24, 7.573], [10.16, 5.366, 2.581], [5.109, 3.115, 3.626], [3.036, 5.527, 4.715], [3.989, 4.627, 9.873], [2.509, 9.085, 9.736], [3.374, 2.877, 7.114], [2.752, 1.936, 1.162]], "N": [[6.123, 0.058, 0.913], [2.403, 7.024, 5.927], [6.804, 6.245, 7.112], [8.37, 5.869, 9.482], [3.113, 9.921, 5.912]], "O": [[9.14, 7.823, 1.019], [5.882, 5.432, 10.003], [8.435, 8.758, 6.395], [5.014, 1.22, 4.702], [1.195, 10.13, 8.435], [3.154, 0.325, 0.01], [0.891, 1.622, 0.26], [9.723, 2.241, 9.175], [2.288, 3.342, 8.742], [7.832, 1.481, 5.777], [10.167, 6.697, 6.909], [3.495, 4.051, 3.017], [5.999, 9.158, 6.802], [4.205, 1.454, 2.501], [0.722, 9.363, 0.342], [6.083, 4.347, 2.147], [4.26, 9.504, 8.816], [1.676, 1.317, 2.818], [7.357, 2.884, 10.504], [0.837, 6.37, 1.158], [9.851, 3.495, 6.739], [4.609, 9.226, 3.316], [9.795, 4.298, 0.805], [6.74, 8.275, 9.594], [3.852, 5.833, 0.987], [10.226, 9.793, 2.876], [4.342, 1.207, 7.73], [4.837, 6.379, 4.008], [4.487, 4.045, 5.533], [10.259, 7.247, 3.449], [1.116, 7.685, 8.812], [2.123, 3.909, 0.722], [7.622, 9.63, 3.022], [9.486, 4.165, 4.135], [1.256, 4.663, 3.641], [0.281, 9.08, 5.454], [9.25, 8.496, 8.983], [8.661, 10.434, 0.112], [7.397, 3.743, 7.475], [2.091, 9.275, 3.544], [7.544, 7.353, 4.508], [0.186, 5.172, 8.864], [6.237, 7.359, 1.82], [4.393, 2.588, 10.489], [3.197, 6.108, 8.836], [2.515, 6.692, 3.027], [6.806, 4.127, 4.717], [2.302, 2.106, 5.426], [2.914, 8.369, 0.989], [8.236, 5.666, 2.214], [1.972, 4.443, 6.3], [6.873, 0.81, 8.613], [10.23, 1.637, 4.628], [9.336, 0.095, 7.838], [6.841, 1.968, 2.919], [4.785, 4.055, 7.966], [9.247, 1.814, 2.343]]}}, "structure_relaxed_by_dft": {"cubic_cell_side_angstrom": 10.564, "positions_angstrom": {"Al": [[2.065, 8.622, 5.205], [6.907, 7.762, 6.087], [5.972, 4.526, 6.657], [6.694, 6.572, 8.951], [2.466, 5.197, 1.918], [0.004, 0.909, 3.024], [4.416, 10.045, 7.08]], "Hf": [[5.831, 0.088, 3.051], [0.505, 3.486, 9.973], [7.576, 9.549, 8.181], [10.404, 0.271, 9.739], [1.699, 6.031, 7.586], [4.954, 0.798, 9.743], [4.25, 7.519, 2.248], [3.069, 0.515, 4.293], [10.072, 6.936, 10.06], [7.486, 4.732, 0.525], [6.676, 5.808, 3.462], [1.024, 8.333, 2.101], [0.602, 3.328, 5.17], [7.43, 8.78, 0.989], [8.347, 2.002, 7.596], [9.17, 8.687, 4.26], [10.472, 8.791, 7.376], [8.31, 2.527, 4.213], [7.74, 1.403, 1.04], [8.922, 5.232, 7.559], [10.135, 5.361, 2.586], [5.088, 3.107, 3.607], [3.028, 5.518, 4.697], [3.982, 4.635, 9.874], [2.519, 9.052, 9.72], [3.363, 2.882, 7.094], [2.748, 1.933, 1.158]], "N": [[6.116, 0.052, 0.915], [2.385, 6.999, 5.927], [6.779, 6.247, 7.099], [8.355, 5.88, 9.469], [3.103, 9.899, 5.908]], "O": [[9.164, 7.816, 1.04], [5.873, 5.424, 9.993], [8.435, 8.746, 6.392], [5.003, 1.21, 4.695], [1.211, 10.12, 8.429], [3.158, 0.308, 0.024], [0.895, 1.618, 0.256], [9.696, 2.232, 9.178], [2.256, 3.381, 8.711], [7.826, 1.461, 5.771], [10.147, 6.687, 6.903], [3.49, 4.068, 2.995], [5.999, 9.161, 6.778], [4.208, 1.464, 2.493], [0.734, 9.342, 0.331], [6.084, 4.33, 2.152], [4.268, 9.493, 8.798], [1.676, 1.308, 2.813], [7.327, 2.89, 10.474], [0.859, 6.334, 1.166], [9.842, 3.477, 6.741], [4.58, 9.223, 3.316], [9.76, 4.308, 0.79], [6.743, 8.268, 9.583], [3.85, 5.82, 0.998], [10.208, 9.778, 2.869], [4.339, 1.218, 7.716], [4.832, 6.381, 4.008], [4.474, 4.033, 5.514], [10.26, 7.228, 3.449], [1.116, 7.668, 8.791], [2.109, 3.902, 0.716], [7.614, 9.608, 3.021], [9.467, 4.168, 4.144], [1.25, 4.641, 3.625], [0.286, 9.061, 5.438], [9.253, 8.497, 8.977], [8.656, 10.417, 0.132], [7.379, 3.736, 7.461], [2.079, 9.258, 3.537], [7.552, 7.337, 4.5], [0.16, 5.161, 8.849], [6.24, 7.338, 1.814], [4.361, 2.592, 10.458], [3.187, 6.137, 8.854], [2.507, 6.694, 3.03], [6.796, 4.12, 4.726], [2.301, 2.097, 5.421], [2.918, 8.342, 0.986], [8.221, 5.669, 2.219], [1.971, 4.436, 6.275], [6.865, 0.803, 8.606], [10.218, 1.627, 4.614], [9.329, 0.097, 7.83], [6.835, 1.961, 2.914], [4.763, 4.074, 7.944], [9.239, 1.827, 2.334]]}}, "run_times": ["melt and quench on the learned potential PET-MAD-S 1.6 (with VASP's single points, to correct its pressure), 6 runs (96 to 101 atoms): 4,363 to 7,320 s each on 4 vCPUs (AMD EPYC, Intel Xeon).", "r²SCAN+rVV10 relaxation in VASP, 6 runs (96 to 101 atoms): 264 to 994 s each on 16 vCPUs (AMD EPYC).", "r²SCAN response to a field in VASP, 4 runs (96 to 101 atoms): 843 to 2,108 s each on 16 vCPUs (AMD EPYC, Intel Xeon).", "r²SCAN+rVV10 force constants in VASP, 4 runs (96 to 101 atoms): 469 to 887 s each on 16 vCPUs (AMD EPYC, Intel Xeon).", "r²SCAN+rVV10 elastic constants in VASP, 6 runs (96 to 101 atoms): 659 to 1,488 s each on 16 vCPUs (AMD EPYC).", "HSE06 levels in VASP, 4 runs (96 to 101 atoms): 176 to 298 s each on 16 vCPUs (AMD EPYC, Intel Xeon).", "r²SCAN optical spectrum in VASP, 4 runs (96 to 101 atoms): 366 to 760 s each on 16 vCPUs (AMD EPYC, Intel Xeon)."]}